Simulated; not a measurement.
{"formula": "KCdSb", "space_group": "P4/nmm", "property": "point defect", "of": {"defect": "Cd on Sb's site"}, "method": {"name": "HSE06 supercell at one k-point, with the atoms held where r²SCAN+rVV10 left them after a search in PBEsol, and corrected for its size", "program": "VASP 6.6.1, with our DFT code for the band gap and the permittivities, and pydefect 0.10.1 for the correction", "known_error": "This sort of defect wasn't checked systematically, but donors' levels deeper than 0.1 eV were 0.3 eV from measured ones on average, and anion vacancies' 0.5 eV; those tests had no host whose gap r²SCAN closes."}, "notes": ["A shallow level's depth isn't the hybrid's own, since the model takes its mass and permittivity from the study in r²SCAN.", "The remaining notes are on the crystal's structure and ground state.", "A real form can lie above another if it is made at high pressure or temperature. DFT can also misrank two forms, as r²SCAN puts rutile above anatase, and hcp Co above bcc."], "caution": "Some of these results are doubtful; see the notes after them.", "values": {"host_band_gap_eV": 0.37, "stable_charges": [1, 0], "transition_levels": [{"charges": "+1/0", "above_valence_band_eV": 0.36, "below_conduction_band_eV": 0.01, "kind": "shallow donor"}]}, "structure": {"origin_choice": 2, "cell": {"a": 4.786, "c": 8.218}, "sites": [["K", "2c", 0.25, 0.25, 0.3431], ["Cd", "2a", 0.75, 0.25, 0], ["Sb", "2c", 0.25, 0.25, 0.7877]], "relaxed_in": "r²SCAN+rVV10", "starting_structure": "a calculated one from the Materials Project"}, "ground_state": {"method": "r²SCAN+rVV10", "program": "our DFT code", "energy_above_hull_meV_per_atom": 6, "magnetic_order": "none"}, "notes_on_the_results": {"notes": ["Charges from +3 to −3 were calculated, in a supercell of 48 atoms whose images lie 12.6 Å apart. There, at one mean-value k-point, away from Γ, VASP relaxed 23 defect structures with PBEsol, and then, with r²SCAN+rVV10, the best at each charge that the defect held. A relaxation stops, often at its first step in the second functional, once it is predicted to gain under 4 meV more in the first or 8 meV in the second, and that gain is counted. One that runs out of steps may have up to 50 meV left. The size correction (after Kumagai and Oba) uses a static permittivity of 9.7 to 19.0 by axis, from our DFT code's perturbation theory with r²SCAN. That functional gives this crystal a direct gap of only 0.08 eV, so the permittivity is a rough one, from a coarse k-mesh that avoids the points of high symmetry.", "VASP then ran HSE06 on four of the defect's structures and on the perfect cell, with the atoms held. Those are the states that were stable in r²SCAN or might become so, and the hybrid hasn't tested any other charge. The valence-band top is the perfect cell's highest level, moved by r²SCAN's step from its k-point to the true top, and the gap of 0.4 eV is HSE06's by our DFT code. Spin–orbit coupling is left out, and may narrow that gap by up to a few tenths of an eV.", "As the Fermi level rises through the gap, the defect's charge goes from +1 to 0. (+1/0) is shallow: no deeper state of its electron was found, and a hydrogen-like model with a calculated band mass of 0.19 free-electron masses binds it by roughly 0.011 eV. No negative state was found to be stable in the gap (though the crossing (+1/−1) lies only 0.15 eV inside the conduction band).", "Counting from the valence-band top, the study from r²SCAN+rVV10's energies, in the same gap, has (+1/0) shallow, about 0.011 eV from the conduction-band bottom by a hydrogen-like model.", "At a charge of +1, it has 4 Cd at 2.84 Å and 4 K at 3.65 to 3.89 Å, where Sb had 4 Cd at 2.96 Å and 5 K at 3.55 to 3.65 Å (of which 1 K is now 4.19 Å away), and lies 0.6 Å off the site.", "With so narrow a gap in r²SCAN the bands are far from parabolic, so the band mass is rough, and so is a shallow level's depth. Only the nearest neighbours are listed, so longer bonds may be left out.", "In r²SCAN+rVV10 the crystal's bands meet or nearly do, so its step to the valence-band top is rough.", "The remaining notes are on the crystal's structure and ground state.", "The crystal lies 6 meV per atom above another structure of this formula, one built by analogy with a form of NaCdSb, in space group Pnma.", "In r²SCAN+rVV10, a gap as narrow as this crystal's is often half the real one, or less."]}, "run_times": {"this_property": ["Our DFT code, r²SCAN single point, 2 runs (6 atoms): 9 s (75 k-points) and 17 s (486 k-points) on 4 vCPUs.", "Our DFT code, r²SCAN single point with band energies, 4 runs (6 atoms, 256 k-points): from 11 s (bands at 4 k-points) to 20 s (bands at 126 k-points) on 4 vCPUs (AMD EPYC), summing to 58 s.", "Our DFT code, HSE06 single point with band energies, 6 runs (6 atoms, 72 k-points): from 50 s (bands at 3 k-points) to 77 s (bands at 6 k-points) on 16 vCPUs (AMD EPYC), summing to 6.1 min.", "Our DFT code, r²SCAN single point with band energies (6 atoms, 108 k-points, bands at 4 k-points): 6 s on 4 vCPUs (AMD EPYC).", "Our DFT code, r²SCAN DFPT permittivity and Born charges with their ground state (6 atoms, 75 k-points): 4.0 min on 4 vCPUs (AMD EPYC).", "Our DFT code, r²SCAN DFPT Γ-point phonons with their ground state (6 atoms, 75 k-points): 8.1 min on 4 vCPUs (AMD EPYC).", "pydefect, finite-size charge corrections, 29 runs: 2 to 3 s each on 4 vCPUs, summing to 59 s.", "Its runs, timed or not, include those on the perfect crystal, and the semilocal search for the defect's structures."]}}